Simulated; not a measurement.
{"formula": "ScNi2P2", "space_group": "P4/nmm", "property": "optical response and colour of a metal", "method": {"name": "r²SCAN", "program": "dft", "known_error": "In our tests on 21 metals, its reflectance near 633 nm missed the measured one by 4 percentage points in the median, but by 19 to 28 in copper, TiN and AuAl₂, and in an earlier test by 38 in VN."}, "notes": ["The spectrum is that of independent particles, without local fields or spin–orbit coupling. The free electrons' damping isn't calculated, but taken as 0.1 eV. The transitions between bands are smeared by 0.1 eV, and their lifetimes, which would smooth peaks and dips, are left out.", "A reflectance is a flat surface's at normal incidence, and the colour is that of its mirror reflection in daylight. They and ε are means over polarisations. The film is free-standing and has that mean ε, and the sunlight is AM1.5G. The sphere is far smaller than the wavelength, and a value for a range is a mean over photon energy.", "The lowest plasmon is taken as the first energy at which ε₁ rises through zero with an ε₂ under 2, or under 5 if that zero is sharp. The strongest peak of energy loss can lie far higher. Over 8 eV ε₁ often grazes zero, so the plasmon can be many eV wide, and another zero could have counted. Its energy hasn't been tested against measurement."], "caution": "The crystal's structure or ground state is in some doubt; see the notes after the results.", "values": {"unscreened_plasma_energy_of_free_electrons_eV": 3.87, "least_unscreened_plasma_energy_over_polarisations_eV": 3.17, "polarisation_of_plasmon_and_onset": "across c", "lowest_plasmon_eV": 19.85, "interband_onset_eV": null, "reflectance_percent": {"450 nm": 53, "550 nm": 57, "633 nm": 54, "650 nm": 53}, "permittivity_at_633_nm": {"ε1": 4.4, "ε2": 23}, "interband_ε2": {"0.5 eV": 41, "0.75 eV": 47, "1 eV": 38, "1.25 eV": 26, "1.5 eV": 19, "2 eV": 24, "3 eV": 13, "5 eV": 7.3}, "colour_CIELAB": {"L*": 80, "a*": -3, "b*": 2, "C*": 4}, "sunlight_absorbed_by_an_opaque_piece_percent": 43, "daylight_through_a_10_nm_film_percent": 19, "width_of_hyperbolic_range_eV": 0.0, "absorption_of_a_small_sphere_in_water_um2_per_um3": {"400 to 700 nm": 15, "700 to 1350 nm": 5.5}, "mean_interband_ε2_from_800_to_2500_nm": 35}, "structure": {"origin_choice": 2, "cell": {"a": 3.847, "c": 8.944}, "sites": [["Sc", "2c", 0.25, 0.25, 0.2504], ["Ni", "2a", 0.75, 0.25, 0], ["Ni", "2c", 0.25, 0.25, 0.6231], ["P", "2b", 0.75, 0.25, 0.5], ["P", "2c", 0.25, 0.25, 0.8672]], "relaxed_in": "r²SCAN", "starting_structure": "a calculated one from the Alexandria database"}, "ground_state": {"method": "r²SCAN", "program": "dft", "energy_above_hull_meV_per_atom": 80, "magnetic_order": "none"}, "notes_on_the_results": {"notes": ["The free electrons' plasma energy is 3.87 eV (4.2 across c and 3.2 along c). The plasmon is given for light polarised across c, where the crystal conducts best. That polarisation's ε₁ first rises through zero at 1.46 eV, but with an ε₂ of 21 that is too damped to count as a plasmon. The lowest zero that is sharp, or has little loss, is the plasmon at 19.85 eV.", "Up to 8 eV, the mean ε₂ of the transitions between bands has a local peak of 8.6 at 6.6 eV. For light polarised across c, the ε₂ of the transitions between bands is already over 1 at 0.3 eV, the lowest energy that is looked at, so no onset is given. A clear window, in which it stays under 1 just above the plasmon, is looked for only where the plasmon lies under 5 eV.", "The absorption of a small sphere of it in water has no strong, clear peak between 0.5 and 5 eV, but rises to 49 μm² per μm³ by 5 eV. The sphere's plasmon needs ε₁ near −3.5 and a small ε₂.", "From 3.26 eV to 4.06 eV, ε₁ is negative for one polarisation and positive for another, and that is the widest of several such stretches. But to count as hyperbolic it has to be larger in size than ε₂ in both, and no such range is 0.05 eV wide. Within that stretch it comes nearest at 3.68 eV, where ε is −1.5 + 9.3i across c and 1.3 + 11i along c.", "The remaining notes are on the crystal's structure and ground state.", "Another structure of this formula, one built by analogy with a form of YNi₂P₂, in space group I4/mmm, lies 74 meV per atom below the crystal."]}, "run_times": {"this_property": ["r²SCAN single point with independent-particle optics (10 atoms, 432 k-points, 130 bands, k·p interpolation between the k-points): 1.8 min on 4 vCPUs (Intel Xeon)."]}}